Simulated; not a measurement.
{"formula": "Na3In3SnO8", "space_group": "R-3m", "property": "orbital make-up of the electronic states", "method": {"name": "r²SCAN, with Löwdin's projections of the states", "program": "our DFT code", "known_error": "In our tests on 61 crystals, our DFT code and VASP agreed within 0.05 eV on a centre and 1 point on a share nine times in ten, but another choice of orbitals often changes a share by 10 to 60% of itself, and typically moves a centre by 0.1 eV, or by 0.3 for an early metal's d and 0.7 for a metal's p."}, "notes": ["Our DFT code projects the states on free atoms' orbitals, made orthogonal by Löwdin's method, and our own script averages over energy, so counts and shares are approximate.", "A shell's centre is the mean energy of the middle 80% of its filled states, over all its element's atoms, and its marks are the means around their 10% and 90% points. Its count includes its share of the bonds, so a formally empty shell has one too.", "What a shell has below the lowest energy that is counted, as in the 2s bands of N, O and F, is left out, so its count can be short.", "Energies are from the valence-band top, and states are counted down to −12 eV, or −17 for In 5s and Sn 5s. A shell may have gaps between its marks, so its centre is a mean and needn't be a level. Weight in a distant band can pull a mark far out, and the centre too.", "The shares of the highest filled and the lowest empty state are means over any states that are degenerate with them. Those within 0.3 eV can differ, since a flatter band nearby can outweigh that state.", "These states are calculated without spin–orbit coupling, which would split In 5p and Sn 5p.", "The remaining notes are on the crystal's structure and ground state.", "The gap in r²SCAN is typically 20 to 30% too narrow, by our tests."], "caution": "Some of these results are doubtful; see the notes after them.", "values": {"filled_shells": {"In 5s": {"electrons_per_atom": 0.6, "centre_eV": -4.11, "lower_mark_eV": -4.9, "upper_mark_eV": -3.3}, "In 5p": {"electrons_per_atom": 0.7, "centre_eV": -2.44, "lower_mark_eV": -3.7, "upper_mark_eV": -1.1}, "Sn 5s": {"electrons_per_atom": 0.7, "centre_eV": -5.4, "lower_mark_eV": -5.5, "upper_mark_eV": -4.8}, "Sn 5p": {"electrons_per_atom": 0.9, "centre_eV": -2.9, "lower_mark_eV": -3.7, "upper_mark_eV": -1.8}, "O 2p": {"electrons_per_atom": 5.0, "centre_eV": -1.5, "lower_mark_eV": -3.9, "upper_mark_eV": -0.2}}, "shares_within_0.3_eV_of_the_valence_band_top_percent": {"O 2p": 96, "the rest": 4}, "shares_within_0.3_eV_of_the_conduction_band_bottom_percent": {"In 5s": 21, "O 2p": 14, "Sn 5s": 4, "In 5p": 1, "the rest": 60}, "shares_of_the_highest_filled_state_percent": {"O 2p": 96, "the rest": 4}, "shares_of_the_lowest_empty_state_percent": {"In 5s": 21, "O 2p": 10, "Sn 5s": 4, "the rest": 64}}, "structure": {"cell": {"a": 6.445, "c": 16.504}, "sites": [["Na", "9d", 0.5, 0, 0.5], ["In", "9e", 0.5, 0, 0], ["Sn", "3a", 0, 0, 0], ["O", "6c", 0, 0, 0.2638], ["O", "18h", 0.1578, 0.8422, 0.0675]], "relaxed_in": "r²SCAN", "starting_structure": "a calculated one from the Alexandria database"}, "ground_state": {"method": "r²SCAN", "program": "our DFT code", "energy_above_hull_meV_per_atom": 21, "magnetic_order": "none"}, "notes_on_the_results": {"notes": ["The rest of the states lies in shells that aren't named, such as most elements' outer s, or in no orbital, as between the atoms. At the conduction-band bottom it is so large that the named shells are a poor description. Most metals' empty p shells aren't projected on, so their neighbours' counts and shares take in part of that weight."]}, "run_times": {"this_property": ["Our DFT code, r²SCAN single point with density of states (15 atoms, 5×5×5 k-mesh, 11×11×11 k-mesh for the density of states): 9 s on 16 vCPUs (AMD EPYC)."]}}